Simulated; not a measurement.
{"formula": "C14H10ClN3O4", "space_group": "P-1", "property": "electric field gradients and quadrupole couplings", "method": {"name": "r²SCAN+rVV10", "program": "dft", "known_error": "In our tests on 74 crystals, 83 quadrupole couplings of various elements lay typically 10% from the measured ones, and within 25% four times in five, though small ones can be far off."}, "notes": ["The gradients are for atoms at rest. Vzz is the tensor's principal value of largest size. A coupling is the size of eQVzz/h, for the isotope's tabulated quadrupole moment Q (Stone, IAEA, INDC(NDS)-0833, 2021). A site's number counts its element's sites in the structure's order.", "Our tests had no ²H, and no ¹⁴N in a molecule. Where water or a CH₃, NH₃ or NH₄ group turns, a measured coupling is an average, and can be far smaller."], "caution": "Some of these results are doubtful; see the notes after them.", "structure": {"cell": {"a": 7.058, "b": 8.017, "c": 11.879, "alpha": 90, "beta": 105.76, "gamma": 102.38}, "sites": [["C", "2i", 0.0074, 0.2516, 0.0061], ["C", "2i", 0.0034, 0.3558, 0.1956], ["C", "2i", 0.0973, 0.2812, 0.1267], ["C", "2i", 0.1455, 0.8458, 0.5661], ["C", "2i", 0.1788, 0.5992, 0.8552], ["C", "2i", 0.1747, 0.6998, 0.044], ["C", "2i", 0.1948, 0.0227, 0.7462], ["C", "2i", 0.214, 0.7591, 0.4901], ["C", "2i", 0.2562, 0.1134, 0.9556], ["C", "2i", 0.2677, 0.6258, 0.9753], ["C", "2i", 0.2808, 0.9369, 0.6667], ["C", "2i", 0.4198, 0.7664, 0.5164], ["C", "2i", 0.4417, 0.1416, 0.3858], ["C", "2i", 0.4874, 0.9446, 0.6894], ["H", "2i", -0.014, 0.8418, 0.5482], ["H", "2i", 0.0146, 0.1661, 0.8414], ["H", "2i", 0.0745, 0.3807, 0.2888], ["H", "2i", 0.1105, 0.6878, 0.4123], ["H", "2i", 0.2411, 0.2499, 0.166], ["H", "2i", 0.2417, 0.7162, 0.1381], ["H", "2i", 0.2817, 0.1335, 0.3702], ["H", "2i", 0.4076, 0.5876, 0.0157], ["H", "2i", 0.4287, 0.9923, 0.8892], ["H", "2i", 0.4052, -0.018, 0.2349], ["O", "2i", 0.032, 0.064, 0.7092], ["O", "2i", 0.3343, 0.349, 0.5275], ["O", "2i", 0.3651, 0.1093, 0.0554], ["O", "2i", 0.3863, 0.6371, 0.3364], ["N", "2i", 0.0894, 0.1784, 0.9287], ["N", "2i", 0.3064, 0.0476, 0.8612], ["N", "2i", 0.4955, 0.6784, 0.4362], ["Cl", "2i", 0.2957, 0.5067, 0.7684]], "relaxed_in": "r²SCAN+rVV10", "starting_structure": "a measured one from the Crystallography Open Database"}, "values": {"sites": {"C1": {"Vzz_1e21_V_per_m2": -3.01, "asymmetry": 0.07}, "C2": {"Vzz_1e21_V_per_m2": 2.53, "asymmetry": 0.18}, "C3": {"Vzz_1e21_V_per_m2": 2.48, "asymmetry": 0.41}, "C4": {"Vzz_1e21_V_per_m2": 3.36, "asymmetry": 0.17}, "C5": {"Vzz_1e21_V_per_m2": -3.29, "asymmetry": 0.81}, "C6": {"Vzz_1e21_V_per_m2": 2.24, "asymmetry": 0.26}, "C7": {"Vzz_1e21_V_per_m2": 3.46, "asymmetry": 0.6}, "C8": {"Vzz_1e21_V_per_m2": 3.36, "asymmetry": 0.26}, "C9": {"Vzz_1e21_V_per_m2": 2.08, "asymmetry": 0.76}, "C10": {"Vzz_1e21_V_per_m2": 2.55, "asymmetry": 0.19}, "C11": {"Vzz_1e21_V_per_m2": 2.57, "asymmetry": 0.54}, "C12": {"Vzz_1e21_V_per_m2": -3.21, "asymmetry": 0.56}, "C13": {"Vzz_1e21_V_per_m2": 3.25, "asymmetry": 0.26}, "C14": {"Vzz_1e21_V_per_m2": 3.13, "asymmetry": 0.13}, "H1": {"Vzz_1e21_V_per_m2": 2.85, "asymmetry": 0.05, "isotope": "2H", "quadrupole_coupling_size_MHz": 0.197, "highest_NQR_line_MHz": 0.15}, "H2": {"Vzz_1e21_V_per_m2": 3.02, "asymmetry": 0.21, "isotope": "2H", "quadrupole_coupling_size_MHz": 0.208, "highest_NQR_line_MHz": 0.168}, "H3": {"Vzz_1e21_V_per_m2": 2.87, "asymmetry": 0.07, "isotope": "2H", "quadrupole_coupling_size_MHz": 0.198, "highest_NQR_line_MHz": 0.152}, "H4": {"Vzz_1e21_V_per_m2": 2.86, "asymmetry": 0.04, "isotope": "2H", "quadrupole_coupling_size_MHz": 0.197, "highest_NQR_line_MHz": 0.15}, "H5": {"Vzz_1e21_V_per_m2": 2.89, "asymmetry": 0.06, "isotope": "2H", "quadrupole_coupling_size_MHz": 0.2, "highest_NQR_line_MHz": 0.153}, "H6": {"Vzz_1e21_V_per_m2": 2.83, "asymmetry": 0.08, "isotope": "2H", "quadrupole_coupling_size_MHz": 0.195, "highest_NQR_line_MHz": 0.151}, "H7": {"Vzz_1e21_V_per_m2": 2.83, "asymmetry": 0.05, "isotope": "2H", "quadrupole_coupling_size_MHz": 0.196, "highest_NQR_line_MHz": 0.149}, "H8": {"Vzz_1e21_V_per_m2": 2.91, "asymmetry": 0.06, "isotope": "2H", "quadrupole_coupling_size_MHz": 0.201, "highest_NQR_line_MHz": 0.154}, "H9": {"Vzz_1e21_V_per_m2": 2.71, "asymmetry": 0.23, "isotope": "2H", "quadrupole_coupling_size_MHz": 0.187, "highest_NQR_line_MHz": 0.151}, "H10": {"Vzz_1e21_V_per_m2": 2.87, "asymmetry": 0.08, "isotope": "2H", "quadrupole_coupling_size_MHz": 0.199, "highest_NQR_line_MHz": 0.153}, "O1": {"Vzz_1e21_V_per_m2": -14.9, "asymmetry": 0.18, "isotope": "17O", "quadrupole_coupling_size_MHz": 9.23, "highest_NQR_line_MHz": 2.75}, "O2": {"Vzz_1e21_V_per_m2": -22.4, "asymmetry": 0.65, "isotope": "17O", "quadrupole_coupling_size_MHz": 13.9, "highest_NQR_line_MHz": 3.89}, "O3": {"Vzz_1e21_V_per_m2": -13.4, "asymmetry": 0.58, "isotope": "17O", "quadrupole_coupling_size_MHz": 8.3, "highest_NQR_line_MHz": 2.35}, "O4": {"Vzz_1e21_V_per_m2": -22.4, "asymmetry": 0.63, "isotope": "17O", "quadrupole_coupling_size_MHz": 13.9, "highest_NQR_line_MHz": 3.9}, "N1": {"Vzz_1e21_V_per_m2": -6.9, "asymmetry": 0.48, "isotope": "14N", "quadrupole_coupling_size_MHz": 3.41, "highest_NQR_line_MHz": 2.97}, "N2": {"Vzz_1e21_V_per_m2": -6.27, "asymmetry": 0.57, "isotope": "14N", "quadrupole_coupling_size_MHz": 3.1, "highest_NQR_line_MHz": 2.76}, "N3": {"Vzz_1e21_V_per_m2": -2.56, "asymmetry": 0.01, "isotope": "14N", "quadrupole_coupling_size_MHz": 1.27, "highest_NQR_line_MHz": 0.953}, "Cl": {"Vzz_1e21_V_per_m2": 34.9, "asymmetry": 0.11, "Vzz_axis": "towards a neighbouring C", "isotope": "35Cl", "quadrupole_coupling_size_MHz": 68.9, "highest_NQR_line_MHz": 34.5}}}, "ground_state": {"method": "r²SCAN+rVV10", "program": "dft", "energy_above_hull_meV_per_atom": 328, "magnetic_order": "none"}, "notes_on_the_results": {"notes": ["By Löwdin's projections, Cl's p orbital along the axis of Vzz holds 1.27 electrons, and the two across it 1.94 each on average. These counts move charge from anions to cations, so they compare only between sites with like neighbours, and to about 0.03 electron. In our tests such counts followed large changes of a gradient, but not always those of about 10%.", "Where the asymmetry is near 1, Vzz's sign and axis say little.", "The remaining notes are on the crystal's structure and ground state.", "Its volume ends 7% smaller than in the measured structure from which it began. The calculation leaves out thermal and zero-point expansion.", "In our tests on crystals of molecules, so narrow a gap in r²SCAN+rVV10 was typically 25 to 40% narrower than HSE06's, which may itself be too narrow."]}, "run_times": {"this_property": ["r²SCAN+rVV10 single point with electric field gradients (64 atoms, 72 k-points): 52 s on 16 vCPUs (Intel Xeon).", "r²SCAN+rVV10 single point (64 atoms, 72 k-points): 67 s on 16 vCPUs (Intel Xeon).", "Together these used 32 vCPU-minutes."]}}